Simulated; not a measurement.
{"material": "amorphous SiO₂/largely crystalline HfO₂ with an oxide layer of Sm, at 10.9×10¹⁴ cations/cm²", "family": "thinner and thicker dipole layers between amorphous silica and largely crystalline hafnia", "design": {"dopant": "Sm", "codopant": null, "share": 50, "cations": 12}, "added_cations_1e14_per_cm2": {"Sm": 10.88}, "method": "Learned potentials made this structure. NEP89 quenched the two films, and PET-MAD relaxed them, and then, with every mass set to 25 u, melted the middle of the stack at 5000 K, held it at 3200 K for 4.5 ps, cooled it to 1400 K in 9 ps and then to 100 K, and relaxed it. r²SCAN in our DFT code at 500 eV (PAW, Γ point, dipole correction) then relaxed it for up to 12 steps, towards 0.12 eV/Å. Atoms tagged 0 stayed where the potentials put them, and those tagged 2 moved as one body. The undoped stacks' and crystalline oxides' values were calculated beforehand in our DFT code, with the same PAW files. A threshold shift is the vacuum step of a blank, which is the same stack with a layer of HfO₂, less this stack's. The learned potential is poor for open 4f shells, so it melted Y in place of Sm, and only the DFT relaxation tells the two apart. There Sm is trivalent, with its 4f electrons held in the core, so their levels are left out of the gap. The blank's layer has as many cations as this one. What HSE06 adds to the blank is taken from a blank with eight. No cell was tested for whether bonds still join the silica to the hafnia.", "check_against_measurements": "At this dose the method failed its check. With La, Al and Y, mean shifts from the blank were 0.37 V off, where predicting no shift gives 0.29, though the three came out in the measured order. From the stack with no layer, which wasn't the check's zero, they were 0.20 V off. The measured values were interpolated or scaled from other doses, and the other elements and quantities are unchecked at this one. No measured shift was compared for Sm.", "limits": "There is no silicon channel, gate metal or fixed charge, and the layer was put at the interface by hand. The potentials have no explicit long-range electrostatics. PET-MAD's energies favour large dipoles more than r²SCAN's do, so it probably exaggerates differences between layers. The slab's free faces can set its gap. The melt's height is fixed by an assumed volume for each oxide, which the added thickness mostly repeats.", "note": "This is one small glass. Its step scatters from glass to glass by 0.6 to 1.2 V, depending on the layer, so only the mean of many is a prediction. A state's shares are as our DFT code divides it among the atoms, and another division would give other shares.", "caution": "Some of these results are doubtful; see the notes after them.", "zero_of_the_shifts": "The blank only adds HfO₂ to HfO₂, which should shift nothing, yet its vacuum step lies 0.41 ± 0.05 V from that of the stack with no layer, for an unknown cause. So the zero of these shifts is unsure by about that much, and those from the blank were mostly more negative than the measured ones.", "threshold_shift_of_all_cells_V": {"mean": -0.687, "standard_error": 0.083, "cells": 125, "mean_from_the_stack_with_no_layer": -0.275}, "r2SCAN": {"vacuum_step_hafnia_less_silica_eV": -0.111, "slab_gap_eV": 3.605, "highest_filled_state_shares": {"Si": 0.0, "O": 0.95, "Hf": 0.04, "Sm": 0.0}, "lowest_empty_state_shares": {"Si": 0.05, "O": 0.58, "Hf": 0.01, "Sm": 0.36}, "threshold_shift_V": -1.732, "largest_force_left_eV_per_angstrom": 0.397, "dopants": {"Sm": {"effective_coordination_number": 5.23, "oxygen_bond_angstrom": 2.317, "share_of_its_oxygens_on_Si": 0.42, "share_of_its_oxygens_on_Hf": 0.48}}, "Si_O_Si_bridges": 41, "oxygens_on_one_Si": 13, "O_O_bonds": 0}, "structure_from_the_learned_potentials": {"cell_angstrom": [10.5, 10.5, 31.0], "elements": "Si O O O O Si O Si O O O O O O O O Si O O O O Si Si O Si Si Si Si O O O O O O O O O Si O O O Si Si O O O Si O Si Si Si Si O O Si O O O O O O O Si Si O O Si Si O Si O O Hf O O O Hf O O Hf O Hf Hf Hf O O O Hf Hf Hf O O O O O O O O O O O Hf O Hf Hf O O O Hf Hf O Hf O Hf O O O O O Hf Hf O O O O O Hf O O O O Hf Hf O Hf O O O O O O O Hf Hf Sm O O O O Sm O Sm O Sm Sm O O Sm O Sm Sm O O Sm O O Sm O Sm O O O O Sm", "tags": "111110011001101000000000011101110111111111001001100110110110101100000001212111111121211212121212122122221121111111212222212221112212211122221222111111111111111111111111111111", "positions_angstrom": [[0.853, 0.12, 11.689], [3.209, 4.796, 11.659], [9.01, 7.844, 13.127], [2.178, 0.748, 12.582], [4.016, 10.47, 10.52], [8.188, 0.898, 6.9], [1.486, 5.811, 5.251], [3.784, 0.915, 11.811], [0.716, 9.143, 12.375], [5.612, 6.841, 7.247], [10.018, 4.666, 8.51], [8.494, 3.235, 10.498], [0.917, 7.342, 14.389], [2.063, 1.444, 7.871], [8.551, 9.151, 10.726], [3.98, 1.221, 5.922], [5.26, 0.381, 6.493], [0.76, 6.857, 7.566], [5.217, 0.581, 8.093], [10.128, 4.132, 6.004], [8.543, 2.496, 7.226], [6.962, 6.324, 8.046], [1.515, 7.2, 6.16], [6.756, 0.891, 6.088], [4.861, 9.972, 9.202], [1.563, 7.76, 12.957], [10.022, 2.647, 10.643], [8.168, 0.825, 14.481], [9.312, 0.175, 5.926], [5.907, 3.986, 11.213], [8.138, 5.349, 11.882], [3.116, 7.992, 12.854], [3.102, 7.544, 6.374], [10.262, 1.341, 11.686], [0.084, 4.26, 14.528], [3.858, 2.414, 11.3], [6.234, 9.419, 9.806], [1.962, 0.831, 14.44], [1.38, 10.417, 10.175], [10.489, 1.9, 9.261], [6.9, 5.439, 9.444], [10.114, 2.808, 15.021], [1.259, 4.335, 5.964], [4.125, 8.691, 8.509], [1.068, 6.332, 12.125], [7.865, 5.227, 7.18], [2.407, 1.551, 6.241], [6.593, 8.718, 12.609], [1.693, 5.078, 11.215], [0.943, 5.465, 8.387], [9.067, 4.085, 7.259], [7.73, 9.161, 9.273], [4.569, 0.567, 13.14], [0.387, 9.993, 7.79], [8.132, 8.964, 12.346], [8.62, 2.404, 14.387], [1.448, 0.438, 5.545], [8.679, 10.313, 13.277], [10.263, 2.843, 16.641], [7.754, 7.709, 8.479], [0.564, 3.85, 11.237], [8.077, 10.421, 8.245], [7.375, 4.53, 10.744], [4.484, 3.779, 11.973], [0.643, 8.482, 5.607], [5.111, 9.277, 6.168], [0.287, 9.986, 6.167], [4.492, 8.036, 7.052], [2.027, 2.975, 5.507], [0.948, 0.635, 8.791], [1.867, 4.512, 7.467], [1.824, 9.829, 14.935], [8.406, 9.697, 24.211], [0.669, 6.196, 21.768], [4.526, 9.69, 25.697], [5.918, 2.7, 21.803], [10.151, 0.93, 21.649], [5.451, 1.016, 16.971], [3.406, 9.768, 22.01], [2.21, 9.671, 20.249], [3.488, 1.094, 20.016], [4.824, 7.922, 21.607], [0.572, 0.935, 25.308], [2.083, 2.751, 20.266], [7.291, 0.948, 23.927], [3.439, 6.148, 22.047], [6.271, 7.918, 20.029], [5.823, 0.943, 25.321], [7.427, 6.2, 20.392], [3.164, 6.181, 24.217], [8.659, 6.24, 22.079], [1.717, 9.683, 25.735], [6.162, 4.424, 19.893], [4.526, 6.184, 25.698], [0.743, 4.357, 19.834], [1.718, 6.18, 25.735], [0.922, 8.107, 19.9], [6.971, 6.196, 25.749], [1.721, 2.682, 25.734], [6.262, 0.878, 20.062], [4.576, 4.44, 23.733], [0.574, 7.933, 25.312], [4.572, 0.938, 23.736], [0.573, 4.433, 25.311], [9.235, 7.645, 17.831], [3.529, 8.034, 20.097], [4.529, 2.692, 25.69], [0.747, 9.723, 21.813], [7.433, 2.591, 20.358], [10.142, 7.955, 21.589], [8.652, 4.436, 20.273], [4.82, 0.939, 21.598], [8.784, 0.847, 20.192], [10.106, 4.468, 21.658], [9.819, 0.947, 23.724], [3.375, 2.747, 22.018], [9.823, 7.942, 23.728], [4.576, 7.932, 23.739], [9.776, 9.696, 25.682], [5.822, 4.443, 25.323], [8.409, 6.196, 24.216], [4.29, 3.773, 16.691], [7.294, 7.944, 23.931], [6.972, 2.694, 25.743], [6.968, 9.694, 25.74], [8.677, 9.596, 22.036], [4.775, 4.427, 21.606], [8.021, 9.64, 18.327], [2.045, 0.933, 23.92], [9.777, 6.191, 25.69], [8.663, 2.631, 22.059], [8.407, 2.697, 24.212], [3.162, 9.684, 24.218], [4.688, 8.68, 15.869], [7.41, 9.65, 20.385], [8.84, 7.805, 20.0], [9.82, 4.445, 23.727], [2.049, 7.932, 23.927], [7.294, 4.45, 23.932], [2.045, 4.432, 23.921], [0.71, 2.701, 21.808], [9.779, 2.693, 25.684], [5.825, 7.94, 25.325], [3.162, 2.684, 24.213], [2.152, 6.257, 20.127], [8.288, 8.028, 16.112], [6.607, 0.581, 14.684], [3.557, 4.406, 19.917], [1.69, 5.733, 9.758], [9.316, 4.391, 18.198], [4.726, 3.677, 13.533], [9.963, 8.968, 14.984], [2.958, 6.172, 17.66], [5.106, 2.267, 15.096], [1.944, 4.397, 16.78], [0.87, 0.967, 19.85], [0.201, 8.854, 17.067], [6.59, 9.715, 16.617], [7.784, 6.042, 18.276], [2.447, 8.302, 16.718], [4.904, 5.099, 18.166], [5.926, 9.672, 21.853], [5.936, 6.142, 21.8], [9.642, 5.803, 13.252], [2.657, 9.798, 18.163], [0.538, 1.585, 14.411], [9.528, 0.852, 18.075], [8.155, 2.535, 18.396], [3.532, 1.213, 17.762], [2.995, 1.679, 15.31], [10.497, 6.039, 17.416], [2.124, 2.83, 18.173], [8.861, 0.291, 15.863], [4.827, 8.972, 13.716]]}, "structure_after_r2SCAN": {"cell_angstrom": [10.5, 10.5, 31.0], "elements": "Si O O O O Si O Si O O O O O O O O Si O O O O Si Si O Si Si Si Si O O O O O O O O O Si O O O Si Si O O O Si O Si Si Si Si O O Si O O O O O O O Si Si O O Si Si O Si O O Hf O O O Hf O O Hf O Hf Hf Hf O O O Hf Hf Hf O O O O O O O O O O O Hf O Hf Hf O O O Hf Hf O Hf O Hf O O O O O Hf Hf O O O O O Hf O O O O Hf Hf O Hf O O O O O O O Hf Hf Sm O O O O Sm O Sm O Sm Sm O O Sm O Sm Sm O O Sm O O Sm O Sm O O O O Sm", "tags": "111110011001101000000000011101110111111111001001100110110110101100000001212111111121211212121212122122221121111111212222212221112212211122221222111111111111111111111111111111", "positions_angstrom": [[0.777, 0.086, 11.623], [3.144, 4.786, 11.631], [9.233, 7.734, 12.852], [2.094, 0.822, 12.409], [3.979, 10.467, 10.473], [8.188, 0.898, 6.9], [1.486, 5.811, 5.251], [3.684, 0.967, 11.696], [0.773, 9.122, 12.34], [5.612, 6.841, 7.247], [10.018, 4.666, 8.51], [8.479, 3.259, 10.478], [1.146, 7.302, 14.319], [2.063, 1.444, 7.871], [8.618, 9.097, 10.6], [3.98, 1.221, 5.922], [5.26, 0.381, 6.493], [0.76, 6.857, 7.566], [5.217, 0.581, 8.093], [10.128, 4.132, 6.004], [8.543, 2.496, 7.226], [6.962, 6.324, 8.046], [1.515, 7.2, 6.16], [6.756, 0.891, 6.088], [4.861, 9.972, 9.202], [1.545, 7.604, 12.77], [9.982, 2.619, 10.59], [8.083, 0.609, 14.181], [9.312, 0.175, 5.926], [5.852, 3.99, 11.066], [8.019, 5.252, 12.064], [3.058, 7.793, 12.384], [3.102, 7.544, 6.374], [10.174, 1.287, 11.596], [0.151, 3.893, 14.369], [3.84, 2.448, 11.193], [6.242, 9.439, 9.809], [2.041, 0.757, 14.218], [1.367, 10.379, 10.138], [10.443, 1.868, 9.201], [6.973, 5.496, 9.475], [10.099, 2.456, 14.81], [1.259, 4.335, 5.964], [4.125, 8.691, 8.509], [0.918, 6.181, 12.137], [7.865, 5.227, 7.18], [2.407, 1.551, 6.241], [6.711, 8.456, 12.515], [1.611, 5.017, 11.206], [0.943, 5.465, 8.387], [9.067, 4.085, 7.259], [7.726, 9.155, 9.232], [4.389, 0.567, 13.047], [0.387, 9.993, 7.79], [8.223, 8.784, 12.181], [8.587, 2.173, 14.181], [1.448, 0.438, 5.545], [8.748, 10.158, 13.022], [10.204, 2.434, 16.421], [7.754, 7.709, 8.479], [0.601, 3.721, 11.128], [8.077, 10.421, 8.245], [7.367, 4.548, 10.79], [4.459, 3.82, 11.878], [0.643, 8.482, 5.607], [5.111, 9.277, 6.168], [0.287, 9.986, 6.167], [4.492, 8.036, 7.052], [2.027, 2.975, 5.507], [0.948, 0.635, 8.791], [1.867, 4.512, 7.467], [2.279, 9.768, 14.691], [8.192, 9.308, 23.916], [0.45, 5.811, 21.384], [4.312, 9.301, 25.402], [5.715, 2.29, 21.468], [9.918, 0.536, 21.362], [5.459, 0.472, 16.461], [3.225, 9.299, 21.748], [2.033, 9.296, 19.968], [3.208, 0.658, 19.97], [4.582, 7.516, 21.308], [0.358, 0.546, 25.012], [1.898, 2.36, 20.033], [7.077, 0.559, 23.632], [3.236, 5.781, 21.711], [6.034, 7.498, 19.705], [5.609, 0.554, 25.026], [7.258, 5.833, 20.156], [2.95, 5.792, 23.921], [8.466, 5.859, 21.804], [1.503, 9.294, 25.44], [6.002, 4.067, 19.638], [4.312, 5.795, 25.403], [0.517, 3.869, 19.538], [1.504, 5.791, 25.44], [0.643, 7.815, 19.507], [6.757, 5.807, 25.454], [1.507, 2.292, 25.439], [5.939, 0.499, 19.613], [4.362, 4.051, 23.438], [0.36, 7.544, 25.017], [4.358, 0.549, 23.44], [0.359, 4.044, 25.016], [9.316, 7.389, 17.627], [3.314, 7.663, 19.765], [4.315, 2.303, 25.395], [0.557, 9.337, 21.536], [7.231, 2.219, 20.034], [9.95, 7.59, 21.316], [8.455, 4.072, 19.992], [4.653, 0.529, 21.373], [8.512, 0.441, 19.897], [9.909, 4.066, 21.38], [9.605, 0.558, 23.429], [3.171, 2.417, 21.766], [9.609, 7.553, 23.433], [4.362, 7.544, 23.444], [9.562, 9.308, 25.387], [5.608, 4.054, 25.028], [8.195, 5.807, 23.921], [4.462, 3.311, 16.624], [7.08, 7.556, 23.636], [6.758, 2.305, 25.448], [6.754, 9.305, 25.445], [8.46, 9.205, 21.724], [4.559, 4.056, 21.311], [7.9, 9.142, 17.985], [1.831, 0.544, 23.624], [9.563, 5.802, 25.394], [8.453, 2.239, 21.74], [8.193, 2.308, 23.917], [2.948, 9.295, 23.923], [4.686, 8.113, 15.498], [7.196, 9.238, 20.046], [8.625, 7.435, 19.753], [9.606, 4.056, 23.432], [1.835, 7.542, 23.631], [7.08, 4.061, 23.637], [1.831, 4.043, 23.626], [0.501, 2.298, 21.561], [9.565, 2.304, 25.389], [5.611, 7.551, 25.03], [2.948, 2.296, 23.918], [1.916, 5.853, 19.642], [8.677, 7.37, 15.637], [6.54, 0.339, 14.155], [3.382, 3.981, 19.629], [1.645, 5.734, 9.771], [9.246, 4.056, 17.904], [4.789, 3.744, 13.424], [10.156, 8.998, 14.725], [2.998, 5.779, 17.263], [5.12, 2.05, 14.818], [2.112, 3.8, 16.392], [0.642, 0.584, 19.593], [0.072, 8.856, 16.922], [6.617, 9.21, 16.169], [7.632, 5.752, 17.938], [2.552, 7.947, 16.438], [5.056, 4.98, 17.824], [5.752, 9.288, 21.514], [5.752, 5.77, 21.526], [9.378, 5.782, 13.719], [2.724, 9.523, 17.933], [0.417, 1.069, 14.306], [9.504, 0.465, 17.818], [7.957, 2.199, 18.103], [3.883, 0.912, 17.853], [2.799, 1.957, 14.946], [10.586, 5.854, 17.373], [2.107, 2.31, 17.942], [8.609, -0.007, 15.598], [4.721, 8.81, 13.386]]}, "notes_on_the_results": {"known_limit": "Where our DFT code holds a lanthanide's 4f shell in the core, it uses pslibrary's PAW files with an added f projector. That projector was set by agreement with VASP, so a repeat in VASP isn't wholly independent. "}, "run_times": ["melt and quench of 2 cells with the learned potential PET-MAD, 64 runs (174 atoms): 2,109 to 6,602 s each on 4 vCPUs (AMD EPYC, Intel Xeon).", "r²SCAN relaxation in our DFT code, 126 runs (174 atoms): 210 to 1,578 s each on 16 vCPUs (AMD EPYC, Intel Xeon).", "HSE06 single point in our DFT code, 4 runs (174 atoms): 785 to 1,140 s each on 16 vCPUs (AMD EPYC, Intel Xeon)."]}